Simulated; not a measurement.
{"formula": "Co5RuGa6", "space_group": "Cmmm", "property": "orbital make-up of the electronic states", "method": {"name": "r²SCAN, with Löwdin's projections of the states", "program": "our DFT code", "known_error": "In our tests on 61 crystals, our DFT code and VASP agreed within 0.05 eV on a centre and 1 point on a share nine times in ten, but another choice of orbitals often changes a share by 10 to 60% of itself, and typically moves a centre by 0.1 eV, or by 0.3 for an early metal's d and 0.7 for a metal's p."}, "notes": ["Our DFT code projects the states on free atoms' orbitals, made orthogonal by Löwdin's method, and our own script averages over energy, so counts and shares are approximate.", "A shell's centre is the mean energy of the middle 80% of its filled states, over all its element's atoms, and its marks are the means around their 10% and 90% points. Its count includes its share of the bonds, so a formally empty shell has one too.", "Energies are from the Fermi level, and states are counted down to −12 eV, or −17 for Ga 4s and Ga 4p. A shell may have gaps between its marks, so its centre is a mean and needn't be a level. Weight in a distant band can pull a mark far out, and the centre too.", "Densities of states are of both spins, and are converged to about 5%, except beside narrow peaks and in dips. Those at the Fermi level are averaged over about 0.1 eV, so beside a steep edge they take in its tail.", "The rest of the states lies in shells that aren't named, such as most elements' outer s, or in no orbital, as between the atoms. Most metals' empty p shells aren't projected on, so their neighbours' counts and shares take in part of that weight.", "The remaining notes are on the crystal's structure and ground state.", "r²SCAN puts the magnetic metals Cr, Fe and Co too low in energy beside many of their compounds, so one that has been made can seem unstable, most of all where that element is among its competing phases.", "r²SCAN can give a metal moments that are too large, or that the real one lacks, and can choose the wrong order."], "caution": "The crystal's structure or ground state is in some doubt; see the notes after the results.", "values": {"filled_shells": {"Co 3d": {"electrons_per_atom": 8.0, "centre_eV": -1.76, "lower_mark_eV": -3.8, "upper_mark_eV": -0.8}, "Ru 4d": {"electrons_per_atom": 7.6, "centre_eV": -2.67, "lower_mark_eV": -5.6, "upper_mark_eV": -0.8}, "Ga 4s": {"electrons_per_atom": 1.0, "centre_eV": -7.84, "lower_mark_eV": -10.8, "upper_mark_eV": -4.6}, "Ga 4p": {"electrons_per_atom": 2.3, "centre_eV": -4.62, "lower_mark_eV": -9.1, "upper_mark_eV": -1.6}}, "states_at_the_fermi_level_per_eV_per_atom": 0.21, "mean_states_per_eV_per_atom_in_ranges_from_the_fermi_level": {"−1.5 to 0 eV": 1.27, "−0.3 to 0 eV": 0.25, "0 to 0.3 eV": 0.29, "0 to 1.5 eV": 0.48}, "shares_at_the_fermi_level_percent": {"Co 3d": 59, "Ga 4p": 20, "Ru 4d": 12, "Ga 4s": 1, "the rest": 8}, "states_at_the_fermi_level_per_eV_per_atom_of_its_element": {"Co 3d": 0.29, "Ru 4d": 0.29, "Ga 4s": 0.006, "Ga 4p": 0.081}}, "structure": {"cell": {"a": 4.06, "b": 12.191, "c": 5.794}, "sites": [["Co", "2a", 0, 0, 0], ["Co", "4i", 0, 0.3326, 0], ["Co", "4j", 0, 0.3312, 0.5], ["Ru", "2d", 0, 0, 0.5], ["Ga", "4l", 0, 0.5, 0.2424], ["Ga", "8n", 0, 0.1691, 0.2477]], "relaxed_in": "r²SCAN", "starting_structure": "a calculated one from the Alexandria database"}, "ground_state": {"method": "r²SCAN", "program": "our DFT code", "energy_above_hull_meV_per_atom": 24, "magnetic_order": "antiferromagnetic"}, "notes_on_the_results": {"notes": ["Within 1.5 eV of the Fermi level the density of states, per eV and atom and averaged over about 0.1 eV, is highest (2.08) at −1.15 eV. It stays above half of that from −2.03 to −0.63 eV, which reaches beyond those 1.5 eV. Within 1.5 eV of the Fermi level it is lowest (0.21) at the Fermi level.", "The remaining notes are on the crystal's structure and ground state.", "In its magnetic order, a distortion strains the crystal by up to 0.4%, which is averaged out in the structure that is given."]}, "run_times": {"this_property": ["Our DFT code, r²SCAN single point with density of states (24 atoms, 180 k-points, 1,188-point k-mesh for the density of states, spin-polarised): 7.8 min on 16 vCPUs (AMD EPYC)."]}}